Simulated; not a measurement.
{"film": "amorphous Ga–Zn oxide (Ga:Zn = 1:5)", "defect": "one added H", "method": "Plane-wave PAW DFT in VASP 6.6.1, with the potentials In_d, Ga_d_GW, Zn, O and H, at 450 eV, in a periodic amorphous cell of about 72 metal atoms, made self-consistent at the one k-point (¼, ¼, ¼). Each run begins with a rough one in PBEsol, which in a charged cell gives a BRMIX warning, as it starts from neutral atoms. Every run is a single point at a structure that r²SCAN relaxed in our DFT code, in a cell that a learned potential had quenched. A defect's structure is a minimum from a search about one site. It needn't be the lowest there, nor its charge the stable one. The cell has one defect for about 100 O, and a uniform background cancels any charge. Its O are matched to the perfect film's by the least movement, which also names any vacant site, and a distance from the defect is from the nearest of that site and its H. r²SCAN and LAK are meta-GGAs, and HSE06 is a screened hybrid. A quadrupole coupling, as NMR sees it, is C_Q = eQV_zz/h, where V_zz is the largest principal value in size of the electric field gradient at the nucleus, with the atoms at rest and no spin. η is that tensor's asymmetry, from 0 to 1, and near 1 the sign of C_Q means little. Q is 2.85783 for ²H, −25.58 for ¹⁷O, 772 for ¹¹⁵In, 107 for ⁷¹Ga and 122 for ⁶⁷Zn, in mb (Pyykkö, Mol. Phys. 116, 1328, 2018), the last good to 8%. The cores are frozen, so their polarisation is left out. The atoms described are any H, any hydroxyl's O, the nearest metal to any H on metal and, where electrons are trapped, the nearby metal or pair of metals whose spheres gain most s electrons in r²SCAN. Beside an H, those must also match the metals that hold the electrons in our DFT code. If that leaves no O or no metal, the most changed one is added, which is that within 4 Å whose 1s level the defect moves most, up or down. In, Ga and Zn count as bonded to O within 2.65, 2.35 and 2.5 Å, and to H within 2.45, 2.2 and 2.25, and H to O within 1.3.", "film's_making": "The film is modelled by 7 cubic, periodic and stoichiometric cells of 150 atoms, with no surface and no hydrogen of their own. A learned potential cooled each from a melt, at 30 K/ps from 1,900 to 700 K, at no pressure. Most compositions were cooled more slowly, but those like this one then tend to crystallise. 1 more of this film's cells was dropped for beginning to crystallise. r²SCAN relaxed the cells to zero pressure, though a cube keeps a shear stress of about 1 GPa, and aged them: it put a vacancy (neutral, and +2) or a proton at each O, or a hydride beside each metal atom, relaxed, undid that and relaxed again, and kept any form that was over 0.04 eV lower with no O–O or metal–metal bond. A wider search can still find lower ones. A sputtered or ALD film isn't made so, and its structure may differ.", "known_errors": "Against PySCF's r²SCAN with all electrons in 11 small molecules, the gradients at In, Ga and Zn were on average 10 to 12% too small with the usual potentials, and 2 to 4% with semicore ones, which free the next s and p shells. With either they were about 4% too small at O, and 3% too large at H. In four cells of amorphous InGaZnO₄, semicore potentials raised In's by 10%, Ga's by 9% and Zn's by 4%. No value here is corrected for that. In five defects' cells with the usual potentials, a cutoff of 600 eV or four k-points moved an element's in r²SCAN by under 1% on average. No larger cell was tried, and no second code has repeated a film.", "lab_check": "Against seven measured couplings of Zn, Ga and O in crystalline oxides and hydroxides, r²SCAN's median miss was 20%, which misses our bar of 15%, LAK's 20% and HSE06's 18%. r²SCAN's were 20 to 26% too small at three Ga, 43% at the one Zn, and up to 17% too large at three O. With semicore potentials, which we tried afterwards, its median miss was 18%. We found none at In or H, or in a film.", "series": "Quadrupole couplings: added H atoms in amorphous Ga–Zn oxide (Ga:Zn = 1:5)", "cell": {"name": "cell 6, site 113", "atoms_with_no_defect": "Ga12 Zn60 O78", "side_Å": 12.24, "film's_density_g/cm³": 5.27}, "charge": "−1", "hydrogen_is": "H on metal", "atoms_within_4_Å_of_the_defect_or_described_below,_by_their_numbers_in_this_cell,_xyz_in_Å": "H 150: 0.00 0.00 0.00; Zn 45: -1.14 -1.00 0.38; Ga 1: 1.80 0.53 1.83; O 114: 0.75 2.07 1.52; Zn 52: 2.21 -1.43 -0.63; O 94: 2.08 -1.28 1.29; O 113: 1.34 -0.94 -2.34; O 74: -1.18 -2.45 -0.99; Zn 13: 0.13 2.95 -0.11; Ga 0: 0.73 0.77 -2.77; O 147: -1.86 2.39 -0.38; O 104: -2.87 -0.36 1.07; Zn 53: -0.60 -1.60 -2.61; O 79: -1.06 0.28 -2.93; Zn 39: -2.48 1.52 1.28; O 116: 1.21 2.32 -1.86; Zn 17: 0.58 -1.93 2.53; O 107: -1.24 -2.30 1.94; O 103: 0.48 -0.06 3.27; Zn 42: -2.46 1.22 -1.84; O 124: 3.12 1.15 0.50; Zn 64: 0.41 -3.69 -0.76; Zn 59: 0.01 2.05 3.29; Zn 33: 3.10 2.01 -1.24", "about_this_form": ["This form came from a search for H on metal, which usually isn't the lowest at this charge: in r²SCAN a hydroxyl beside a metal–metal bond is often lower.", "The film doesn't go back once this defect is undone, so its changes include a lasting rearrangement."], "nuclei": [{"nucleus": "²H of atom 150", "is": "an H on metal", "neighbours_(and_how_many_O_each_metal_has)": "Zn at 1.56 Å (3 O); nearest O at 2.68 and 2.76 Å", "C_Q_MHz": {"r²SCAN": 0.065, "LAK": 0.067, "HSE06": 0.066}, "η": {"r²SCAN": 0.07, "LAK": 0.07, "HSE06": 0.07}}, {"nucleus": "¹⁷O of atom 94", "is": "the most changed O within 4 Å", "neighbours_(and_how_many_O_each_metal_has)": "Ga at 1.91 Å (5 O), Zn at 1.93 Å (4 O), Zn at 2.05 Å (4 O), Zn at 2.08 Å (4 O)", "from_the_defect_Å": 2.76, "in_the_perfect_film": "Ga at 1.93 Å (5 O), Zn at 1.94 Å (4 O), Zn at 2.01 Å (4 O), Zn at 2.07 Å (4 O)", "moved_from_there_Å": 1.29, "in_the_perfect_film_in_r²SCAN": {"C_Q_MHz": 2.43, "η": 0.31}, "C_Q_MHz": {"r²SCAN": 2.2, "LAK": 2.13, "HSE06": 2.25}, "η": {"r²SCAN": 0.98, "LAK": 0.99, "HSE06": 1.0}}, {"nucleus": "⁶⁷Zn of atom 45", "is": "the nearest metal to an H on metal", "neighbours": "O at 1.97, 1.99 and 2.03 Å; H at 1.56 Å; nearest metal Zn at 2.90 Å", "from_the_defect_Å": 1.56, "in_the_perfect_film": "O at 1.93, 1.94, 2.01 and 2.04 Å; nearest metal Zn at 2.72 Å", "moved_from_there_Å": 0.2, "in_the_perfect_film_in_r²SCAN": {"C_Q_MHz": 20.3, "η": 0.78}, "C_Q_MHz": {"r²SCAN": 27.7, "LAK": 28.2, "HSE06": 28.4}, "η": {"r²SCAN": 0.84, "LAK": 0.84, "HSE06": 0.89}}], "other_atoms_within_4_Å": {"columns": "the atom (and its neighbours), its distance from the defect in Å, C_Q in MHz in the perfect film in r²SCAN, the same here in r²SCAN, LAK and HSE06, and η here in r²SCAN", "rows": ["Ga 1 (5 O) 2.62 3.8 -13.0 -13.2 -13.6 0.55", "O 114 (GaZn2) 2.68 4.49 5.09 4.87 5.21 0.55", "Zn 52 (4 O) 2.71 21.5 19.5 19.9 19.9 0.87", "O 113 (GaZn3) 2.85 2.63 2.93 2.82 3.01 0.42", "O 74 (Zn4) 2.89 -0.97 -1.63 -1.58 -1.65 0.83", "Zn 13 (4 O) 2.95 -18.2 -17.5 -17.7 -18.1 0.72", "Ga 0 (4 O) 2.96 12.9 11.4 11.3 11.9 0.97", "O 147 (Zn4) 3.06 -1.68 -1.65 -1.56 -1.72 0.37", "O 104 (Zn4) 3.09 -1.98 1.30 1.27 1.26 0.90", "Zn 53 (4 O) 3.12 19.7 20.5 21.0 20.8 0.36", "O 79 (Ga2Zn2) 3.13 -1.91 -2.00 -1.92 -2.11 0.26", "Zn 39 (4 O) 3.18 13.6 14.1 14.4 14.4 0.05", "O 116 (GaZn3) 3.21 -1.58 -1.53 -1.47 -1.63 0.19", "Zn 17 (4 O) 3.23 -22.5 22.8 23.3 23.3 0.86", "O 107 (GaZn3) 3.26 2.77 2.69 2.57 2.77 0.65", "O 103 (GaZn3) 3.30 5.68 5.35 5.02 5.57 0.37", "Zn 42 (4 O) 3.31 16.2 16.0 16.5 16.4 0.24", "O 124 (GaZn3) 3.36 2.18 1.45 1.34 1.56 0.77", "Zn 64 (4 O) 3.79 11.0 10.7 11.0 10.9 0.61", "Zn 59 (4 O) 3.88 33.6 27.7 28.2 28.1 0.31", "Zn 33 (4 O) 3.90 18.0 13.9 14.1 14.0 0.68"]}, "run_times": ["r²SCAN ground state, with core levels and field gradients, in VASP, 2 runs (150 to 151 atoms): 387 to 452 s each on 16 vCPUs (AMD EPYC).", "LAK ground state, with core levels and field gradients, in VASP (151 atoms): 490 s on 16 vCPUs (AMD EPYC).", "HSE06 ground state, with core levels and field gradients, in VASP (151 atoms): 3,293 s on 16 vCPUs (AMD EPYC)."]}